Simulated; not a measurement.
{"formula": "AlOCl", "space_group": "Pmmn", "property": "relaxed structure and ground state", "method": {"name": "RPBE", "program": "dft", "in_general": "The crystal is relaxed with density functional theory in a plane-wave PAW code, using RPBE, a GGA functional, with spin. DFT starts from a learned potential's guess (PET-MAD or PET-OMat) where that lies near the starting structure, and from the starting structure too where the guess goes far. A few collinear magnetic orders are tried wherever a moment survives, and the relaxation keeps the starting symmetry unless such an order lowers it. All this is at 0 K, for perfectly ordered crystals, without zero-point energy, spin–orbit coupling, a Hubbard U or long-range dispersion forces."}, "caution": "Some of these results are doubtful; see the notes after them.", "structure": {"origin_choice": 2, "cell": {"a": 3.198, "b": 3.697, "c": 9.386}, "sites": [["Al", "2a", 0.25, 0.25, 0.089], ["O", "2b", 0.25, 0.75, 0.0412], ["Cl", "2b", 0.25, 0.75, 0.7299]], "relaxed_in": "RPBE", "starting_structure": "a calculated one from the Materials Project", "before_relaxation": {"space_group": "Pmmn", "origin_choice": 2, "cell": {"a": 3.141, "b": 3.619, "c": 7.926}, "sites": [["Al", "2a", 0.25, 0.25, 0.1036], ["O", "2b", 0.25, 0.75, 0.0486], ["Cl", "2b", 0.25, 0.75, 0.6856]]}}, "values": {"volume_Å3_per_atom": 18.5, "density_g_per_cm3": 2.35, "formation_energy_eV_per_atom": -2.211, "band_gap_eV": 5.51, "least_direct_gap_eV": 5.78, "magnetic_order": "none"}, "notes_on_the_results": {"notes": ["Relaxed AlOCl: space group Pmmn, 6 atoms in the primitive cell, 18.50 Å³ per atom, 2.35 g/cm³", "Neighbours: Al has 4 O (2 at 1.90 and 2 at 2.01 Å) and 2 Cl at 2.33 Å [AlO₄Cl₂ octahedron, angles 82 to 105°]. O has 4 Al (2 at 1.90 and 2 at 2.01 Å). Cl has 2 Al at 2.33 Å (86° apart). The shortest Al–Al distance is 2.96 Å.", "The strongest bonds, judged by their lengths, form layers, and the shortest contact between those is Cl–Cl at 4.96 Å.", "Formation energy: −2.211 eV per atom, from fcc Al (space group Fm-3m), O₂ molecules and Cl₂ molecules.", "Magnetism: no moments survive from a start with parallel spins.", "Band gap (RPBE): 5.51 eV, indirect, from a point near k = (0.46, 0, 0.11) to Γ. The least direct gap is 5.78 eV, at Γ. Here k is in the reciprocal axes of the conventional cell."], "on_the_method": {"caveats": ["Its layers, chains or molecules are all but unbound in this functional, so its volume probably depends on where the relaxation stopped."]}}, "run_times": {"this_calculation": ["RPBE single point (6 atoms, 100 k-points, spin-polarised): 7 s on 4 vCPUs (Intel Xeon).", "RPBE relaxation, 3 runs (6 atoms): from 6 s (80 k-points, 2 steps) to 14 s (100 k-points, 11 steps) on 4 vCPUs (Intel Xeon), summing to 30 s.", "RPBE single point with band energies, 3 runs (6 atoms, 80 k-points): from 5 s (bands at 19 k-points) to 8 s (bands at 120 k-points) on 4 vCPUs (Intel Xeon), summing to 18 s.", "Together these used 3.7 vCPU-minutes."]}}